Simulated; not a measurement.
{"material": "amorphous SiO₂/largely crystalline HfO₂ with an oxide layer of 75% Sm and 25% Rb", "family": "dipole layers between amorphous silica and largely crystalline hafnia", "design": {"dopant": "Rb", "codopant": "Sm", "share": 75}, "added_cations_1e14_per_cm2": {"Rb": 1.81, "Sm": 5.44}, "method": "Learned potentials made this structure. NEP89 quenched the two films, and PET-MAD relaxed them, and then, with every mass set to 25 u, melted the middle of the stack at 5000 K, held it at 3200 K for 4.5 ps, cooled it to 1400 K in 9 ps and then to 100 K, and relaxed it. r²SCAN in our DFT code at 500 eV (PAW, Γ point, dipole correction) then relaxed it for up to 12 steps, towards 0.12 eV/Å. Atoms tagged 0 stayed where the potentials put them, and those tagged 2 moved as one body. The undoped stacks' and crystalline oxides' values were calculated beforehand in our DFT code, with the same PAW files. A threshold shift is the vacuum step of a blank, which is the same stack with a layer of HfO₂, less this stack's. The learned potential is poor for open 4f shells, so it melted Y in place of Sm, and only the DFT relaxation tells the two apart. There Sm is trivalent, with its 4f electrons held in the core, so their levels are left out of the gap.", "check_against_measurements": "This method missed its check: for six elements, differences between mean shifts were 0.32 V off, where 0.25 was allowed and predicting no change gives 0.44. That supports a large change's direction, and not its size. The other quantities are unchecked. No measured shift was compared for Rb. No measured shift was compared for Sm.", "limits": "There is no silicon channel, gate metal or fixed charge, and the layer was put at the interface by hand. The potentials have no explicit long-range electrostatics. PET-MAD's energies favour large dipoles more than r²SCAN's do, so it probably exaggerates differences between layers. The slab's free faces can set its gap. The melt's height is fixed by an assumed volume for each oxide, which the added thickness mostly repeats.", "note": "This is one small glass. Its step scatters from glass to glass by 0.6 to 1.2 V, depending on the layer, so only the mean of many is a prediction. A state's shares are as our DFT code divides it among the atoms, and another division would give other shares.", "caution": "Some of these results are doubtful; see the notes after them.", "zero_of_the_shifts": "The blank only adds HfO₂ to HfO₂, which should shift nothing, yet its vacuum step lies 0.26 ± 0.05 V from that of the stack with no layer, for an unknown cause. So the zero of these shifts is unsure by about that much, and those from the blank were mostly more negative than the measured ones.", "threshold_shift_of_all_cells_V": {"mean": -0.799, "standard_error": 0.088, "cells": 126, "mean_from_the_stack_with_no_layer": -0.53}, "r2SCAN": {"vacuum_step_hafnia_less_silica_eV": -0.889, "slab_gap_eV": 4.138, "highest_filled_state_shares": {"Si": 0.02, "O": 0.94, "Hf": 0.0, "Rb": 0.0, "Sm": 0.03}, "lowest_empty_state_shares": {"Si": 0.0, "O": 0.46, "Hf": 0.42, "Rb": 0.01, "Sm": 0.1}, "threshold_shift_V": -0.651, "largest_force_left_eV_per_angstrom": 0.329, "dopants": {"Rb": {"effective_coordination_number": 7.03, "oxygen_bond_angstrom": 2.974, "share_of_its_oxygens_on_Si": 0.75, "share_of_its_oxygens_on_Hf": 0.38}, "Sm": {"effective_coordination_number": 5.07, "oxygen_bond_angstrom": 2.294, "share_of_its_oxygens_on_Si": 0.43, "share_of_its_oxygens_on_Hf": 0.61}}, "Si_O_Si_bridges": 41, "oxygens_on_one_Si": 14, "O_O_bonds": 0}, "structure_from_the_learned_potentials": {"cell_angstrom": [10.5, 10.5, 30.0], "elements": "Si O Si O O O O Si Si Si O Si Si O O O O O Si O O O Si Si O O Si O O Si Si O Si O O O O O Si O O Si O O O O O Si Si O O O O Si Si O O O O O O Si Si O O O O Si O Si O O O Hf Hf O Hf Hf O Hf Hf O O O O O O O O O Hf Hf Hf O O O O O O O Hf Hf Hf Hf O O O O Hf O O O Hf O O Hf O O O O O Hf O O O O O Hf O O O O Hf O Hf Hf Hf Hf O O O O O Hf O Rb Sm Rb O Sm O Sm O O Sm O Sm O O O Sm O", "tags": "111110010000110110011101010101100001001110000101001011000001110010111011222111211211211111222111121211121212111112122212112122121112111112111221111111111111111111", "positions_angstrom": [[6.286, 7.009, 9.715], [9.31, 9.878, 12.671], [1.744, 4.496, 10.887], [5.678, 2.225, 15.69], [7.219, 0.403, 10.043], [4.228, 0.771, 6.219], [3.615, 0.023, 8.573], [10.18, 6.53, 10.347], [8.544, 1.323, 6.335], [1.654, 8.799, 6.839], [7.317, 7.693, 6.316], [6.32, 3.353, 6.371], [7.796, 5.788, 12.024], [6.782, 2.879, 10.634], [10.498, 6.438, 8.76], [6.548, 6.395, 11.191], [8.973, 5.583, 10.92], [3.289, 8.769, 6.67], [4.272, 9.977, 7.188], [6.501, 8.571, 9.758], [1.174, 9.463, 12.05], [1.217, 7.174, 14.376], [1.027, 1.058, 6.05], [5.709, 2.985, 9.407], [3.034, 5.487, 8.236], [4.392, 2.222, 9.891], [7.544, 6.204, 6.958], [9.825, 8.03, 10.791], [8.376, 9.32, 8.199], [6.867, 1.457, 14.923], [7.376, 2.855, 12.139], [3.107, 3.1, 7.345], [0.102, 6.146, 7.18], [7.594, 2.522, 5.786], [7.888, 10.376, 5.919], [6.371, 9.348, 12.215], [9.104, 5.886, 6.652], [1.35, 9.315, 8.381], [3.705, 1.09, 10.85], [9.831, 0.021, 10.1], [1.01, 5.954, 11.054], [2.081, 4.222, 7.88], [1.308, 1.248, 7.656], [0.946, 4.78, 6.873], [2.177, 1.953, 5.272], [1.478, 3.594, 12.164], [8.712, 1.345, 7.979], [6.184, 9.821, 10.723], [7.343, 9.203, 6.919], [6.665, 4.953, 6.378], [6.725, 1.89, 13.315], [1.139, 9.95, 5.792], [4.637, 10.264, 10.728], [4.044, 5.463, 9.478], [8.544, 0.18, 9.103], [5.803, 9.532, 7.311], [6.145, 2.661, 7.849], [0.892, 7.412, 6.53], [7.179, 6.339, 8.537], [7.232, 4.404, 12.701], [1.466, 3.854, 9.38], [10.229, 9.525, 11.363], [2.012, 0.276, 8.767], [4.918, 3.121, 5.534], [3.321, 5.015, 10.857], [10.025, 1.533, 5.69], [2.156, 0.868, 10.265], [1.853, 7.397, 15.902], [5.335, 4.546, 9.274], [3.613, 2.255, 6.045], [4.663, 6.943, 9.538], [8.341, 2.124, 15.442], [2.026, 9.713, 22.879], [9.032, 8.041, 24.01], [0.293, 5.605, 22.401], [0.119, 6.355, 20.49], [9.043, 2.724, 21.788], [8.822, 2.65, 17.762], [9.042, 4.615, 22.907], [2.244, 2.796, 17.584], [5.657, 7.849, 20.157], [7.283, 6.796, 24.137], [0.719, 1.308, 14.219], [7.302, 1.163, 21.601], [5.531, 1.649, 23.584], [9.004, 7.256, 18.543], [2.014, 7.17, 18.752], [4.045, 9.089, 20.503], [7.304, 1.225, 17.768], [6.12, 9.387, 18.69], [3.774, 0.314, 23.416], [7.275, 0.313, 23.428], [5.53, 8.05, 24.003], [3.835, 6.391, 20.405], [3.78, 1.176, 21.604], [2.154, 1.981, 19.779], [2.106, 9.901, 19.166], [3.785, 9.236, 24.72], [0.295, 9.015, 20.692], [9.033, 1.645, 23.6], [2.163, 8.214, 20.389], [9.722, 2.568, 14.009], [3.663, 0.523, 19.637], [3.793, 5.608, 22.4], [3.81, 3.703, 21.36], [2.032, 1.649, 23.582], [7.299, 6.331, 20.347], [2.022, 7.143, 22.203], [7.463, 5.797, 18.228], [5.553, 1.691, 19.735], [8.934, 9.853, 18.922], [8.945, 2.524, 12.196], [2.025, 2.736, 21.777], [5.543, 4.622, 22.896], [8.896, 2.023, 19.699], [0.272, 0.311, 23.427], [5.523, 7.142, 22.197], [3.783, 6.794, 24.14], [8.202, 6.743, 13.267], [0.278, 9.231, 24.728], [3.746, 1.336, 17.761], [7.255, 0.308, 19.683], [7.272, 9.234, 24.728], [1.8, 4.595, 18.426], [2.042, 4.619, 22.898], [0.283, 6.791, 24.146], [7.274, 3.702, 21.357], [7.298, 5.606, 22.399], [0.282, 3.729, 21.333], [10.093, 4.308, 14.63], [0.541, 6.71, 16.71], [5.532, 9.714, 22.868], [5.515, 2.409, 17.689], [7.306, 8.988, 20.825], [0.308, 5.93, 18.544], [9.077, 8.074, 20.391], [5.541, 2.715, 21.804], [2.029, 8.045, 24.008], [4.214, 3.961, 17.934], [7.615, 6.723, 16.453], [0.244, 1.232, 21.616], [9.036, 7.138, 22.202], [9.026, 9.709, 22.882], [3.583, 5.854, 18.324], [9.302, 8.715, 15.318], [3.296, 7.847, 11.962], [0.294, 0.536, 19.51], [5.359, 5.126, 15.13], [6.981, 3.871, 17.773], [7.738, 8.931, 13.667], [3.176, 6.551, 16.42], [0.654, 9.529, 14.25], [2.599, 3.172, 15.749], [0.258, 2.013, 17.603], [9.648, 6.37, 15.022], [6.966, 10.36, 15.203], [2.454, 2.507, 13.723], [5.53, 6.61, 18.417], [3.684, 1.499, 12.381], [1.954, 8.999, 15.945], [7.96, 8.971, 17.053], [9.312, 4.617, 18.118]]}, "structure_after_r2SCAN": {"cell_angstrom": [10.5, 10.5, 30.0], "elements": "Si O Si O O O O Si Si Si O Si Si O O O O O Si O O O Si Si O O Si O O Si Si O Si O O O O O Si O O Si O O O O O Si Si O O O O Si Si O O O O O O Si Si O O O O Si O Si O O O Hf Hf O Hf Hf O Hf Hf O O O O O O O O O Hf Hf Hf O O O O O O O Hf Hf Hf Hf O O O O Hf O O O Hf O O Hf O O O O O Hf O O O O O Hf O O O O Hf O Hf Hf Hf Hf O O O O O Hf O Rb Sm Rb O Sm O Sm O O Sm O Sm O O O Sm O", "tags": "111110010000110110011101010101100001001110000101001011000001110010111011222111211211211111222111121211121212111112122212112122121112111112111221111111111111111111", "positions_angstrom": [[6.31, 7.01, 9.728], [9.605, 10.079, 12.502], [1.727, 4.555, 10.842], [6.321, 2.688, 15.536], [7.285, 0.393, 10.116], [4.228, 0.771, 6.219], [3.615, 0.023, 8.573], [10.206, 6.576, 10.327], [8.544, 1.323, 6.335], [1.654, 8.799, 6.839], [7.317, 7.693, 6.316], [6.32, 3.353, 6.371], [7.912, 5.863, 12.019], [6.923, 2.962, 10.52], [10.498, 6.438, 8.76], [6.621, 6.429, 11.21], [9.039, 5.587, 10.882], [3.289, 8.769, 6.67], [4.272, 9.977, 7.188], [6.518, 8.573, 9.758], [1.387, 9.373, 11.665], [1.891, 7.443, 14.181], [1.027, 1.058, 6.05], [5.755, 3.001, 9.403], [3.034, 5.487, 8.236], [4.481, 2.225, 9.982], [7.544, 6.204, 6.958], [9.779, 8.061, 10.756], [8.376, 9.32, 8.199], [7.361, 1.769, 14.713], [7.588, 2.933, 11.996], [3.107, 3.1, 7.345], [0.102, 6.146, 7.18], [7.594, 2.522, 5.786], [7.888, 10.376, 5.919], [6.43, 9.316, 12.244], [9.104, 5.886, 6.652], [1.35, 9.315, 8.381], [3.734, 1.054, 10.847], [9.931, 0.035, 9.944], [1.06, 6.035, 11.03], [2.081, 4.222, 7.88], [1.308, 1.248, 7.656], [0.946, 4.78, 6.873], [2.177, 1.953, 5.272], [1.398, 3.661, 12.126], [8.712, 1.345, 7.979], [6.23, 9.803, 10.755], [7.343, 9.203, 6.919], [6.665, 4.953, 6.378], [6.927, 1.91, 13.098], [1.139, 9.95, 5.792], [4.686, 10.241, 10.701], [4.056, 5.455, 9.473], [8.544, 0.18, 9.103], [5.803, 9.532, 7.311], [6.145, 2.661, 7.849], [0.892, 7.412, 6.53], [7.179, 6.339, 8.537], [7.39, 4.449, 12.647], [1.443, 3.877, 9.373], [10.378, 9.545, 11.179], [2.012, 0.276, 8.767], [4.918, 3.121, 5.534], [3.332, 4.962, 10.858], [10.025, 1.533, 5.69], [2.193, 0.944, 10.227], [2.543, 7.845, 15.658], [5.339, 4.547, 9.254], [3.613, 2.255, 6.045], [4.684, 6.926, 9.569], [8.881, 2.359, 14.901], [2.76, 10.342, 22.722], [9.766, 8.671, 23.852], [1.026, 6.234, 22.244], [0.886, 7.027, 20.33], [9.784, 3.376, 21.658], [9.56, 3.307, 17.632], [9.775, 5.245, 22.749], [2.993, 3.406, 17.527], [6.274, 8.495, 20.075], [8.016, 7.426, 23.98], [1.225, 1.75, 14.088], [8.063, 1.785, 21.441], [6.264, 2.279, 23.426], [9.715, 7.862, 18.374], [2.753, 7.794, 18.557], [4.653, 9.607, 20.57], [8.053, 1.846, 17.598], [6.351, 10.392, 18.857], [4.507, 0.943, 23.259], [8.008, 0.943, 23.27], [6.263, 8.679, 23.845], [4.581, 6.961, 20.236], [4.565, 1.762, 21.423], [2.907, 2.631, 19.63], [2.919, 10.496, 19.024], [4.518, 9.865, 24.562], [0.978, 9.652, 20.526], [9.766, 2.275, 23.442], [2.81, 8.806, 20.233], [10.28, 2.982, 13.564], [4.564, 0.995, 19.488], [4.526, 6.238, 22.242], [4.538, 4.331, 21.227], [2.765, 2.279, 23.424], [8.021, 6.939, 20.193], [2.755, 7.772, 22.045], [8.159, 6.431, 18.087], [6.332, 2.498, 19.598], [9.581, 10.482, 18.797], [9.156, 2.675, 11.938], [2.761, 3.356, 21.593], [6.276, 5.252, 22.739], [9.601, 2.738, 19.54], [1.005, 0.941, 23.269], [6.256, 7.771, 22.04], [4.516, 7.424, 23.983], [8.389, 6.823, 13.231], [1.012, 9.861, 24.57], [4.499, 1.965, 17.653], [7.939, 1.006, 19.548], [8.005, 9.864, 24.57], [2.552, 5.232, 18.312], [2.775, 5.249, 22.74], [1.016, 7.42, 23.989], [8.015, 4.336, 21.228], [8.031, 6.235, 22.242], [1.014, 4.381, 21.16], [10.508, 4.613, 14.534], [1.24, 7.27, 16.543], [6.265, 10.344, 22.71], [6.238, 3.031, 17.526], [7.972, 9.598, 20.571], [1.055, 6.542, 18.395], [9.765, 8.691, 20.216], [6.263, 3.358, 21.642], [2.762, 8.674, 23.85], [4.966, 4.616, 17.735], [8.252, 7.312, 16.287], [0.966, 1.893, 21.469], [9.769, 7.768, 22.044], [9.76, 10.338, 22.724], [4.319, 6.487, 18.152], [9.965, 9.184, 15.093], [3.604, 7.881, 11.93], [1.056, 1.171, 19.334], [6.026, 5.565, 15.018], [7.713, 4.519, 17.528], [8.031, 9.121, 13.611], [3.877, 7.054, 16.219], [1.258, 9.972, 13.911], [3.269, 3.739, 15.658], [0.974, 2.687, 17.458], [10.248, 6.72, 14.905], [7.412, 10.695, 15.162], [2.999, 2.988, 13.658], [6.256, 7.381, 18.268], [3.658, 1.34, 12.409], [2.662, 9.439, 15.574], [8.734, 9.594, 16.832], [10.034, 5.279, 17.885]]}, "notes_on_the_results": {"known_limit": "Where our DFT code holds a lanthanide's 4f shell in the core, it uses pslibrary's PAW files with an added f projector. That projector was set by agreement with VASP, so a repeat in VASP isn't wholly independent. "}, "run_times": ["melt and quench of 2 cells with the learned potential PET-MAD, 64 runs (162 atoms): 2,104 to 6,999 s each on 4 vCPUs (AMD EPYC, Intel Xeon).", "r²SCAN relaxation in our DFT code, 127 runs (162 atoms): 196 to 1,359 s each on 16 vCPUs (AMD EPYC, Intel Xeon).", "HSE06 single point in our DFT code, 4 runs (162 atoms): 490 to 1,117 s each on 16 vCPUs (AMD EPYC, Intel Xeon)."]}